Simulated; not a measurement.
{"formula": "PtAl3", "space_group": "P2_1/m", "property": "plasma frequency and Fermi velocity", "method": {"name": "r²SCAN", "program": "The DFT code and BoltzTraP2 26.3.1", "known_error": "In our tests on 28 metals, its plasma frequencies missed the measured ones by 13% in the median and were mostly too high, most of all in the magnets Fe and FeSn, at 1.7 and 2.6 times the measured."}, "notes": ["BoltzTraP2 interpolated the bands from 456 irreducible k-points. The sums over the Fermi surface are at 300 K, without spin–orbit coupling. The plasma frequency is Drude's, unscreened. All electrons are taken to have one mean free path λ, which isn't calculated. Correlations that make electrons heavier are left out."], "caution": "The crystal's structure or ground state is in some doubt; see the notes after the results.", "values": {"plasma_frequency_eV": 5.3, "rms_fermi_velocity_1e5_m_per_s": 8.68, "resistivity_times_mean_free_path_1e-16_ohm_m2": 16.0, "lowest_plasma_frequency_eV": 4.53, "highest_plasma_frequency_eV": 5.81, "resistivity_times_mean_free_path_along_best_axis_1e-16_ohm_m2": 13.3, "resistivity_times_mean_free_path_along_worst_axis_1e-16_ohm_m2": 20.3}, "structure": {"cell": {"a": 3.795, "b": 7.82, "c": 4.755, "beta": 112.45}, "sites": [["Pt", "2e", 0.2152, 0.25, 0.444], ["Al", "2e", 0.9169, 0.25, 0.8675], ["Al", "4f", 0.3569, 0.5462, 0.7156]], "relaxed_in": "r²SCAN", "starting_structure": "a calculated one from the Alexandria database"}, "ground_state": {"method": "r²SCAN", "program": "dft", "energy_above_hull_meV_per_atom": 57, "magnetic_order": "none"}, "notes_on_the_results": {"notes": ["The plasma frequency is 5.81 eV at 7° from a, 5.49 along b and 4.53 at 7° from the normal to the ab plane, with a root mean square of 5.30. On their own k-mesh, these sums have 0.23 states per eV and atom at the Fermi level.", "The resistivity times λ is 13.3 × 10⁻¹⁶ Ω m² at 9° from a, 15.8 along b and 20.3 at 9° from the normal to the ab plane, with a harmonic mean of 16.0.", "The remaining notes are on the crystal's structure and ground state.", "Another structure of this formula, one built by analogy with a form of NiAl₃, in space group Pnma, lies 22 meV per atom below the crystal."]}, "run_times": {"this_property": ["r²SCAN single point with band energies, 3 runs (8 atoms, 384 k-points): from 7 s (bands at 180 k-points) to 9 s (bands at 320 k-points) on 16 vCPUs (AMD EPYC), summing to 24 s.", "BoltzTraP2, band interpolation and Boltzmann transport, 2 runs (8 atoms, 4 bands): 7 s (180 irreducible k-points) and 8 s (456 irreducible k-points) on 4 vCPUs (AMD EPYC).", "Together these used 7.4 vCPU-minutes."]}}